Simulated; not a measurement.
{"material": "amorphous Ga₀.₇Ta₀.₃O₁.₅₄N₀.₁₇ on SiGe", "family": "amorphous insulators on silicon, germanium and other cubic channels", "design": {"channel": "SiGe", "host": "Ga", "guest": "Ta", "share": 0.3, "nitrogen": 0.1}, "what": "one cell of amorphous Ga₀.₇Ta₀.₃O₁.₅₄N₀.₁₇", "formula": "Ga30Ta13N7O67", "method": "Quenched from the melt with the learned potential PET-MAD, which also gave the vibrations, and relaxed with its cell in r²SCAN (our DFT code). The gap with vibrations is from one snapshot, so its difference from the gap at rest is noisy. A gap is at Γ. It passes over one filled level for every 20 anions, and up to as many empty ones that are spread over fewer than ten atoms. The optical permittivity is from r²SCAN in VASP.", "check_against_measurements": {"summary": "This method failed its check, against internal photoemission from one group on 12 channels and photoemission from seven groups on silicon. Between channels, a change in the insulator's conduction edge over the channel's valence edge was 0.68 eV off (root mean square), where 0.5 was allowed and predicting no change gives 0.70. A change of insulator was 0.69 eV off for electrons, against 0.64, and 0.87 for holes, against 0.92. Without silica, both were about twice as far off as predicting no change. Against internal photoemission, the conduction edges of insulators other than silica lay 0.5 eV too low on silicon, on average, and 0.5 eV too high on germanium. Barriers for holes were 0.7 eV too high on average, and Al₂O₃'s and HfO₂'s on silicon 0.9 to 2.3 eV too high. Nine of the alloy channels weren't compared, SiGe among them. The channel's gap, which the barrier for electrons subtracts, is unchecked, as are the density, the permittivity and the bonds.", "properties": {}}, "caveats": ["By our own rule, a cell is partly crystallised if its cations' strongest Bragg peak is over half a perfect crystal's. Glassy ones have 0.15 to 0.4 of it, and some lie between.", "The hybrid's gaps of these glasses can miss those of real films by about 2 eV either way. Silica's is 9.9 eV against a measured 8.9 (Afanas'ev and Stesmans, 2000)."], "quench_ps": 14.4, "partly_crystallised": false, "density_g_cm3": 5.637, "optical_permittivity_zz": 3.608, "gap_ev": {"r2scan": 3.307, "hse06": 4.296, "dielectric_dependent_pbe0": 5.28, "dielectric_dependent_pbe0_with_vibrations": 5.141}, "cations": {"Ga": {"anions_around": 4.267, "median_bond_angstrom": 1.881}, "Ta": {"anions_around": 5.538, "median_bond_angstrom": 1.964}}, "largest_force_left_ev_angstrom": 0.04, "structure_from_learned_potential": {"lattice_angstrom": [[11.832, 0.0, 0.0], [0.0, 11.832, 0.0], [0.0, 0.0, 11.832]], "sites_fractional": [["O", 0.3673, 0.8903, 0.1477], ["Ga", 0.1982, 0.6962, 0.5811], ["O", 0.5812, 0.9388, 0.0187], ["O", 0.8432, 0.5047, 0.0978], ["Ga", 0.569, 0.6313, 0.9558], ["O", 0.4298, 0.5841, 0.3398], ["Ta", 0.8309, 0.678, 0.1184], ["Ta", 0.0843, 0.9836, 0.3503], ["Ga", 0.469, 0.9845, 0.9193], ["O", 0.4945, 0.1559, 0.5858], ["O", 0.9887, 0.692, 0.1258], ["Ga", 0.8278, 0.5259, 0.3734], ["O", 0.7738, 0.8777, 0.8586], ["Ta", 0.6295, 0.3446, 0.3779], ["O", 0.0626, 0.4227, 0.0601], ["O", 0.8201, 0.2493, 0.7663], ["Ga", 0.9586, 0.1941, 0.6758], ["Ga", 0.4712, 0.6174, 0.7102], ["N", 0.5455, 0.7043, 0.8182], ["Ta", 0.4331, 0.195, 0.7218], ["O", 0.311, 0.6412, 0.6809], ["O", 0.1536, 0.3863, 0.5428], ["O", 0.3668, 0.8165, 0.3769], ["O", 0.9793, 0.8094, 0.6651], ["O", 0.22, 0.0849, 0.9847], ["Ta", 0.063, 0.3665, 0.9135], ["O", 0.3528, 0.8783, 0.9245], ["O", 0.482, 0.6987, 0.0637], ["Ta", 0.8236, 0.1935, 0.9235], ["O", 0.9207, 0.0404, 0.7115], ["O", 0.1019, 0.1191, 0.6197], ["Ga", 0.6994, 0.2545, 0.6638], ["O", 0.4607, 0.9449, 0.5142], ["O", 0.4456, 0.0498, 0.7844], ["O", 0.3158, 0.2583, 0.1578], ["O", 0.9897, 0.978, 0.486], ["O", 0.5617, 0.5614, 0.5942], ["Ga", 0.3817, 0.2315, 0.2976], ["Ta", 0.3363, 0.7535, 0.0437], ["O", 0.9107, 0.2806, 0.1986], ["O", 0.9213, 0.4619, 0.8883], ["Ta", 0.7737, 0.4717, 0.9382], ["Ga", 0.521, 0.8647, 0.3899], ["Ga", 0.0765, 0.5591, 0.4144], ["O", 0.1267, 0.9473, 0.7979], ["Ga", 0.8972, 0.0588, 0.2034], ["Ga", 0.6765, 0.7812, 0.7879], ["Ta", 0.0647, 0.9405, 0.653], ["O", 0.7981, 0.3699, 0.3652], ["O", 0.1164, 0.8404, 0.294], ["O", 0.2105, 0.3096, 0.9368], ["N", 0.7494, 0.3144, 0.9964], ["Ga", 0.8832, 0.7689, 0.3425], ["O", 0.7534, 0.7071, 0.668], ["O", 0.2541, 0.689, 0.1786], ["Ga", 0.9644, 0.4285, 0.1777], ["Ga", 0.3157, 0.6794, 0.3256], ["O", 0.656, 0.3169, 0.5316], ["O", 0.4191, 0.2648, 0.8926], ["O", 0.4153, 0.4898, 0.7924], ["O", 0.2929, 0.2362, 0.668], ["Ga", 0.0855, 0.45, 0.6661], ["Ga", 0.8301, 0.9881, 0.4285], ["O", 0.7171, 0.0798, 0.8748], ["Ga", 0.6951, 0.8126, 0.551], ["Ga", 0.5116, 0.3893, 0.864], ["N", 0.1937, 0.8552, 0.5804], ["O", 0.0653, 0.5935, 0.6009], ["O", 0.6758, 0.958, 0.4613], ["O", 0.1708, 0.8326, 0.0303], ["O", 0.8342, 0.8163, 0.4876], ["O", 0.8963, 0.9157, 0.2938], ["Ta", 0.4853, 0.9868, 0.1637], ["O", 0.1433, 0.4883, 0.8086], ["Ga", 0.5835, 0.0276, 0.5722], ["Ga", 0.2027, 0.9438, 0.9278], ["N", 0.8113, 0.0875, 0.0735], ["O", 0.992, 0.6933, 0.4257], ["O", 0.6492, 0.5051, 0.3771], ["O", 0.2887, 0.6452, 0.9408], ["O", 0.6511, 0.2556, 0.2428], ["Ga", 0.9223, 0.6963, 0.5722], ["N", 0.8474, 0.1244, 0.3464], ["Ga", 0.3078, 0.9138, 0.4876], ["Ga", 0.7702, 0.0015, 0.7466], ["O", 0.7068, 0.102, 0.638], ["Ga", 0.5414, 0.5972, 0.4365], ["N", 0.7977, 0.6557, 0.275], ["Ga", 0.716, 0.554, 0.6431], ["O", 0.0772, 0.2111, 0.4053], ["O", 0.7307, 0.6332, 0.9803], ["O", 0.5907, 0.7437, 0.4598], ["O", 0.5816, 0.9003, 0.2539], ["Ga", 0.7658, 0.243, 0.1464], ["O", 0.6487, 0.9012, 0.6759], ["O", 0.4395, 0.0944, 0.0329], ["Ga", 0.7401, 0.9507, 0.0022], ["O", 0.7216, 0.4839, 0.7804], ["O", 0.053, 0.0587, 0.2161], ["O", 0.5859, 0.474, 0.9662], ["O", 0.3032, 0.2252, 0.4292], ["Ta", 0.922, 0.2611, 0.3869], ["O", 0.2242, 0.0214, 0.4097], ["O", 0.7899, 0.8271, 0.0882], ["Ga", 0.1147, 0.7703, 0.1582], ["O", 0.8986, 0.2564, 0.5446], ["O", 0.5675, 0.2969, 0.748], ["Ga", 0.2763, 0.5603, 0.8163], ["O", 0.9821, 0.2265, 0.9328], ["O", 0.831, 0.5607, 0.5339], ["O", 0.033, 0.3222, 0.7381], ["Ta", 0.3122, 0.2075, 0.0107], ["O", 0.4457, 0.0929, 0.2704], ["O", 0.476, 0.3389, 0.3517], ["Ta", 0.1874, 0.2313, 0.5276], ["O", 0.2144, 0.6277, 0.4359], ["N", 0.9852, 0.4611, 0.3353]]}, "structure_after_r2scan": {"lattice_angstrom": [[12.14, -0.09, -0.177], [-0.09, 11.669, 0.039], [-0.177, 0.039, 11.677]], "sites_fractional": [["O", 0.3685, 0.8891, 0.145], ["Ga", 0.1985, 0.6944, 0.5854], ["O", 0.579, 0.9372, 0.0151], ["O", 0.8536, 0.5115, 0.0952], ["Ga", 0.5692, 0.6314, 0.9605], ["O", 0.4178, 0.5791, 0.3385], ["Ta", 0.8339, 0.6832, 0.1186], ["Ta", 0.0777, 0.0009, 0.3559], ["Ga", 0.4659, 0.9746, 0.9118], ["O", 0.5137, 0.1681, 0.5795], ["O", 0.9867, 0.7105, 0.1392], ["Ga", 0.8433, 0.5277, 0.3729], ["O", 0.7732, 0.8725, 0.8573], ["Ta", 0.6382, 0.3543, 0.3878], ["O", 0.0679, 0.4254, 0.0655], ["O", 0.8252, 0.2501, 0.7702], ["Ga", 0.9647, 0.1868, 0.6757], ["Ga", 0.4711, 0.6157, 0.7107], ["N", 0.546, 0.7057, 0.8194], ["Ta", 0.4418, 0.1889, 0.7138], ["O", 0.3133, 0.6384, 0.681], ["O", 0.1472, 0.3617, 0.5435], ["O", 0.3588, 0.8208, 0.3802], ["O", 0.9805, 0.8007, 0.6677], ["O", 0.2215, 0.0849, 0.9927], ["Ta", 0.0629, 0.3679, 0.9174], ["O", 0.3465, 0.8737, 0.9198], ["O", 0.4746, 0.6943, 0.0621], ["Ta", 0.8275, 0.1962, 0.9272], ["O", 0.9199, 0.035, 0.7106], ["O", 0.1003, 0.1116, 0.6219], ["Ga", 0.7015, 0.2607, 0.6727], ["O", 0.4581, 0.9543, 0.5135], ["O", 0.4563, 0.0414, 0.7719], ["O", 0.3413, 0.2707, 0.1475], ["O", 0.9864, 0.9727, 0.4874], ["O", 0.5535, 0.5592, 0.5922], ["Ga", 0.3912, 0.2358, 0.2949], ["Ta", 0.3314, 0.7476, 0.0444], ["O", 0.9056, 0.2861, 0.2011], ["O", 0.9244, 0.4632, 0.8878], ["Ta", 0.7792, 0.4754, 0.9341], ["Ga", 0.5094, 0.8701, 0.3891], ["Ga", 0.0747, 0.5621, 0.4245], ["O", 0.1224, 0.9464, 0.8026], ["Ga", 0.8907, 0.0577, 0.2026], ["Ga", 0.6782, 0.7731, 0.7832], ["Ta", 0.0655, 0.936, 0.6541], ["O", 0.8012, 0.3733, 0.3745], ["O", 0.1234, 0.8586, 0.3022], ["O", 0.2084, 0.3102, 0.9398], ["N", 0.7522, 0.3184, 0.9949], ["Ga", 0.8848, 0.7708, 0.3418], ["O", 0.7434, 0.6973, 0.6594], ["O", 0.2481, 0.6906, 0.1814], ["Ga", 0.9685, 0.4324, 0.1774], ["Ga", 0.3102, 0.6794, 0.3288], ["O", 0.6791, 0.3668, 0.5584], ["O", 0.4117, 0.2621, 0.8778], ["O", 0.4166, 0.4857, 0.7936], ["O", 0.303, 0.2109, 0.6471], ["Ga", 0.0895, 0.4356, 0.6644], ["Ga", 0.826, 0.9871, 0.4302], ["O", 0.7236, 0.0777, 0.8721], ["Ga", 0.6889, 0.8086, 0.545], ["Ga", 0.5139, 0.3861, 0.8667], ["N", 0.1929, 0.855, 0.5852], ["O", 0.0753, 0.5794, 0.5949], ["O", 0.6735, 0.9604, 0.4572], ["O", 0.1714, 0.8303, 0.0316], ["O", 0.8259, 0.8164, 0.4846], ["O", 0.8956, 0.919, 0.2952], ["Ta", 0.4852, 0.9869, 0.158], ["O", 0.1457, 0.4839, 0.8071], ["Ga", 0.589, 0.0297, 0.5699], ["Ga", 0.2036, 0.9441, 0.9315], ["N", 0.8004, 0.092, 0.0773], ["O", 0.9874, 0.6949, 0.4317], ["O", 0.638, 0.5108, 0.3705], ["O", 0.2834, 0.6376, 0.9412], ["O", 0.6513, 0.2758, 0.243], ["Ga", 0.9078, 0.6987, 0.5742], ["N", 0.8429, 0.1261, 0.3473], ["Ga", 0.3045, 0.9175, 0.4928], ["Ga", 0.7729, 0.9993, 0.7439], ["O", 0.7126, 0.1089, 0.6336], ["Ga", 0.5299, 0.5958, 0.4352], ["N", 0.7999, 0.6538, 0.2747], ["Ga", 0.709, 0.529, 0.6268], ["O", 0.0686, 0.1875, 0.3986], ["O", 0.7309, 0.6352, 0.9797], ["O", 0.5779, 0.7454, 0.4567], ["O", 0.5755, 0.8985, 0.2541], ["Ga", 0.7608, 0.2489, 0.1483], ["O", 0.6521, 0.9013, 0.6712], ["O", 0.4387, 0.0911, 0.021], ["Ga", 0.7339, 0.9525, 0.9974], ["O", 0.7234, 0.4828, 0.7787], ["O", 0.0428, 0.0596, 0.2106], ["O", 0.5894, 0.4729, 0.9687], ["O", 0.2867, 0.2478, 0.4003], ["Ta", 0.9237, 0.2613, 0.3866], ["O", 0.2188, 0.0378, 0.432], ["O", 0.7863, 0.8322, 0.0909], ["Ga", 0.1177, 0.7827, 0.1668], ["O", 0.9085, 0.257, 0.5448], ["O", 0.5727, 0.2914, 0.7567], ["Ga", 0.2799, 0.5525, 0.8145], ["O", 0.9823, 0.2264, 0.9444], ["O", 0.8333, 0.5587, 0.533], ["O", 0.0333, 0.3138, 0.7455], ["Ta", 0.316, 0.2097, 0.0044], ["O", 0.4452, 0.0933, 0.2653], ["O", 0.4903, 0.3208, 0.3785], ["Ta", 0.1933, 0.2128, 0.5149], ["O", 0.2107, 0.6322, 0.4362], ["N", 0.9897, 0.4608, 0.3375]]}, "run_times": ["r²SCAN and HSE06 on the channel's crystal in our DFT code (8 atoms): 40 s on 16 vCPUs (AMD EPYC).", "melt, quench and vibrations of the glass with PET-MAD, 6 runs (117 atoms): 1,691 to 1,988 s each on 4 vCPUs (AMD EPYC, Intel Xeon).", "r²SCAN relaxation of the glass in our DFT code, 6 runs (117 atoms): 135 to 713 s each on 16 vCPUs (AMD EPYC, Intel Xeon).", "levels of the glass in our DFT code, once with HSE06 and twice with dielectric-dependent PBE0, 6 runs (117 atoms): 462 to 620 s each on 16 vCPUs (AMD EPYC, Intel Xeon).", "melt and quench of the insulator on the channel with PET-MAD, 10 runs (239 atoms): 465 to 1,227 s each on 16 vCPUs (AMD EPYC, Intel Xeon).", "r²SCAN relaxation of the stack in our DFT code, 10 runs (239 atoms): 281 to 598 s each on 16 vCPUs (AMD EPYC, Intel Xeon)."]}